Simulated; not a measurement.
{"formula": "CuScSnTe3", "space_group": "C2/m", "property": "orbital make-up of the electronic states", "method": {"name": "r²SCAN+rVV10, with Löwdin's projections of the states", "program": "our DFT code", "known_error": "In our tests on 61 crystals, our DFT code and VASP agreed within 0.05 eV on a centre and 1 point on a share nine times in ten, but another choice of orbitals often changes a share by 10 to 60% of itself, and typically moves a centre by 0.1 eV, or by 0.3 for an early metal's d and 0.7 for a metal's p."}, "notes": ["Our DFT code projects the states on free atoms' orbitals, made orthogonal by Löwdin's method, and our own script averages over energy, so counts and shares are approximate.", "A shell's centre is the mean energy of the middle 80% of its filled states, over all its element's atoms, and its marks are the means around their 10% and 90% points. Its count includes its share of the bonds, so a formally empty shell has one too.", "Energies are from the valence-band top, and states are counted down to −12 eV, or −17 for Sc 3d, Sn 5s, Sn 5p, Te 5s and Te 5p. A shell may have gaps between its marks, so its centre is a mean and needn't be a level. Weight in a distant band can pull a mark far out, and the centre too.", "The shares of the highest filled and the lowest empty state are means over any states that are degenerate with them. Those within 0.3 eV can differ, since a flatter band nearby can outweigh that state.", "The rest of the states lies in shells that aren't named, such as most elements' outer s, or in no orbital, as between the atoms. Most metals' empty p shells aren't projected on, so their neighbours' counts and shares take in part of that weight.", "The d shell of Sc is wide enough to take in part of the neighbours' states, so its weight in the filled states can be too high.", "These states are calculated without spin–orbit coupling, which would split Sn 5p and Te 5p.", "The remaining notes are on the crystal's structure and ground state.", "r²SCAN+rVV10 puts Cu's and Ag's filled d levels too high, so such a compound's gap is typically 0.6 to 1.1 eV too narrow, and can close."], "values": {"filled_shells": {"Cu 3d": {"electrons_per_atom": 9.8, "centre_eV": -2.56, "lower_mark_eV": -3.7, "upper_mark_eV": -1.6}, "Sc 3d": {"electrons_per_atom": 1.7, "centre_eV": -2.73, "lower_mark_eV": null, "upper_mark_eV": -1.0}, "Sn 5s": {"electrons_per_atom": 1.9, "centre_eV": -6.48, "lower_mark_eV": -9.6, "upper_mark_eV": -1.4}, "Sn 5p": {"electrons_per_atom": 1.9, "centre_eV": null, "lower_mark_eV": null, "upper_mark_eV": -1.7}, "Te 5s": {"electrons_per_atom": 1.8, "centre_eV": -11.69, "lower_mark_eV": -12.4, "upper_mark_eV": -8.7}, "Te 5p": {"electrons_per_atom": 4.6, "centre_eV": -3.16, "lower_mark_eV": -5.5, "upper_mark_eV": -1.1}}, "shares_within_0.3_eV_of_the_valence_band_top_percent": {"Te 5p": 60, "Sn 5s": 23, "Sn 5p": 5, "Sc 3d": 4, "Cu 3d": 3, "Te 5s": 1, "the rest": 4}, "shares_within_0.3_eV_of_the_conduction_band_bottom_percent": {"Sc 3d": 41, "Sn 5p": 37, "Te 5p": 6, "Cu 3d": 2, "Te 5s": 1, "the rest": 12}, "shares_of_the_highest_filled_state_percent": {"Te 5p": 65, "Sn 5s": 27, "Cu 3d": 2, "Sn 5p": 1, "Sc 3d": 1, "the rest": 4}, "shares_of_the_lowest_empty_state_percent": {"Sc 3d": 42, "Sn 5p": 42, "Te 5p": 3, "Cu 3d": 2, "Te 5s": 1, "the rest": 10}}, "structure": {"cell": {"a": 19.02, "b": 4.162, "c": 8.373, "beta": 102.24}, "sites": [["Cu", "4i", 0.0441, 0, 0.705], ["Sc", "4i", 0.3405, 0, 0.4152], ["Sn", "4i", 0.3753, 0, 0.9277], ["Te", "2a", 0, 0, 0], ["Te", "2d", 0, 0.5, 0.5], ["Te", "4i", 0.1796, 0, 0.3537], ["Te", "4i", 0.1794, 0, 0.8303]], "relaxed_in": "r²SCAN+rVV10", "starting_structure": "a calculated one from the Open Quantum Materials Database"}, "ground_state": {"method": "r²SCAN+rVV10", "program": "our DFT code", "energy_above_hull_meV_per_atom": 102, "magnetic_order": "none"}, "notes_on_the_results": {"notes": ["Part of Sn 5p lies far down, among the s bands, which pull its lower mark down to −11.6 eV, and can pull its centre too, which comes out at −4.54 eV, so neither is given as a value.", "Part of Sc 3d lies far down, among the s bands, which pull its lower mark down to −7.6 eV, so that isn't given as a value."]}, "run_times": {"this_property": ["Our DFT code, r²SCAN+rVV10 single point with density of states (12 atoms, 196 k-points, 1,372-point k-mesh for the density of states): 1.8 min on 16 vCPUs (Intel Xeon)."]}}